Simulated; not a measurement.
{"formula": "Ag4IBr3", "space_group": "Pmn2_1", "property": "Bader charges", "method": {"name": "r²SCAN+rVV10, with Bader's analysis of the density", "program": "our DFT code", "known_error": "In our tests on over 100 crystals, our DFT code's and VASP's mean charges of an element differed by 0.01 e in the median, and by about 0.3 e at most, in perchlorates, where our DFT code's match a calculation with all the electrons."}, "notes": ["A Bader charge is not an oxidation state: in a salt it's usually smaller, and in an alloy it also counts how the atoms share the space.", "Our own script averages the atoms' charges, and gives any maximum of the density on a bond between two like atoms of a non-metal or metalloid to those atoms.", "The values leave out spin–orbit coupling.", "The remaining notes are on the crystal's structure and ground state.", "r²SCAN+rVV10 puts Cu's and Ag's filled d levels too high, so such a compound's gap is typically 1 to 2 eV too narrow, and can close."], "structure": {"cell": {"a": 8.849, "b": 7.736, "c": 7.192}, "sites": [["Ag", "2a", 0, 0.1584, 0], ["Ag", "2a", 0, 0.8058, 0.4824], ["Ag", "4b", 0.2496, 0.6738, 0.9719], ["I", "2a", 0, 0.1496, 0.6078], ["Br", "2a", 0, 0.8274, 0.1071], ["Br", "4b", 0.2446, 0.345, 0.0996]], "relaxed_in": "r²SCAN+rVV10", "starting_structure": "a calculated one from the Alexandria database"}, "values": {"mean_charges_e": {"Ag": 0.45, "I": -0.32, "Br": -0.49}, "mean_basin_volumes_Å3": {"Ag": 24.8, "I": 42.7, "Br": 34.2}}, "ground_state": {"method": "r²SCAN+rVV10", "program": "our DFT code", "energy_above_hull_meV_per_atom": 61, "magnetic_order": "none"}, "run_times": {"this_property": ["Our DFT code, r²SCAN+rVV10 single point with Bader charges (16 atoms, 96 k-points): 38 s on 16 vCPUs (Intel Xeon)."]}}